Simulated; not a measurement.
{"formula": "W3Mo2Cr", "space_group": "Cmmm", "property": "electric field gradients and quadrupole couplings", "method": {"name": "r²SCAN", "program": "dft", "known_error": "In our tests on 74 crystals, none a known magnet or with a U, 83 quadrupole couplings lay typically 10% from the measured ones, but small ones can be far off, and in four salts with nearly degenerate d orbitals Fe's Mössbauer splittings were mostly 1.6 to 3 times too large."}, "notes": ["The gradients are for atoms at rest. Vzz is the tensor's principal value of largest size. A coupling is the size of eQVzz/h, for the isotope's tabulated quadrupole moment Q (Stone, IAEA, INDC(NDS)-0833, 2021). A site's number counts its element's sites in the structure's order.", "Spin–orbit coupling is left out, which can move the gradients at and beside W. In our tests it moved some heavy elements' by next to nothing, and Bi's in Bi₂Se₃ by over half.", "We haven't compared a gradient at W1 with measurement, so the known error doesn't cover it.", "The gradients are those of the magnetic state, whose order, uneven filling of the orbitals or slight distortion can give a site a gradient or an asymmetry that the structure's symmetry forbids. Where it makes a site's atoms differ, the largest is given. An NQR line leaves out the hyperfine field of that order, which would split it.", "The remaining notes are on the crystal's structure and ground state.", "r²SCAN puts the magnetic metals Cr, Fe and Co too low in energy beside many of their compounds, so one that has been made can seem unstable, most of all where that element is among its competing phases."], "caution": "Some of these results are doubtful; see the notes after them.", "values": {"sites": {"W1": {"Vzz_1e21_V_per_m2": 1.37, "asymmetry": 0.66}, "W2": {"Vzz_1e21_V_per_m2": null}, "Mo1": {"Vzz_1e21_V_per_m2": null}, "Mo2": {"Vzz_1e21_V_per_m2": -2.07, "asymmetry": 0.26, "isotope": "95Mo", "quadrupole_coupling_size_MHz": 1.1, "highest_NQR_line_MHz": 0.326}, "Mo3": {"Vzz_1e21_V_per_m2": 2.12, "asymmetry": 0.02, "isotope": "95Mo", "quadrupole_coupling_size_MHz": 1.13, "highest_NQR_line_MHz": 0.338}, "Cr": {"Vzz_1e21_V_per_m2": -0.67, "asymmetry": 0.02, "Vzz_axis": "along c", "isotope": "53Cr", "quadrupole_coupling_size_MHz": 2.43, "highest_NQR_line_MHz": 1.21}}}, "structure": {"cell": {"a": 4.403, "b": 13.223, "c": 6.225}, "sites": [["W", "4k", 0, 0, 0.2535], ["W", "8n", 0, 0.3313, 0.2566], ["Mo", "2b", 0.5, 0, 0], ["Mo", "2c", 0.5, 0, 0.5], ["Mo", "4i", 0, 0.1669, 0], ["Cr", "4j", 0, 0.1679, 0.5]], "relaxed_in": "r²SCAN", "starting_structure": "a calculated one from the Alexandria database"}, "ground_state": {"method": "r²SCAN", "program": "dft", "energy_above_hull_meV_per_atom": 82, "magnetic_order": "ferromagnetic", "kind_of_order_is_decided_in_this_method": false}, "notes_on_the_results": {"notes": ["In 10²¹ V/m², Vzz comes out as −0.58 (asymmetry 0.28) at W2 and +0.35 (asymmetry 0.01) at Mo1. That isn't given as a value, since it changes much with the k-points.", "At Cr, a coarser mesh of k-points changes the gradient by 6%.", "By Löwdin's projections, Cr's d orbitals hold 5.22 electrons, and dxy + dx²−y² − (dxz + dyz)/2 − dz² is −0.02, with z along the axis of Vzz. These counts move charge from anions to cations, so they compare only between sites with like neighbours, and to about 0.03 electron. A positive imbalance makes Vzz more positive, but uneven p orbitals, which aren't counted, often outweigh it.", "At W1, Mo2 and Mo3, a coarser mesh of k-points may change the gradient by up to a quarter, or by 0.04 × 10²¹ V/m² where it is small.", "The remaining notes are on the crystal's structure and ground state.", "The magnetic order is undecided, since the lowest states are too close to rank with confidence. DFT often gives a metal weak moments that the real one lacks, so this one's may not be real."]}, "run_times": {"this_property": ["r²SCAN single point with electric field gradients, 2 runs (24 atoms, spin-polarised): 70 s (252 k-points) and 7.1 min (528 k-points) on 16 vCPUs.", "r²SCAN single point (24 atoms, 252 k-points, spin-polarised): 4.4 min on 16 vCPUs (Intel Xeon).", "Together these used 3.4 vCPU-hours."]}}